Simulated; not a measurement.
{"step": "Al(CH3CH(CH2)CH3)3* → Al(CH3CH(CH2)CH3)2* + CH3CH(CH2)CH3*", "covered_by": "acac*, 4 in the cell, or 2.0 a nm²", "abbreviations": {"CH3CH(CH2)CH3": "isobutyl, C4H9", "acac": "acetylacetonate, C5H7O2"}, "face": "Al₃Sc(111)", "about": "Part of a network of reactions for the thermal atomic layer deposition of Al3Sc on itself. The slab was cut from the crystal at rev-vdW-DF2's lattice (a = 4.094 Å), and is 7.3 Å thick, with its lowest 50% of atoms held and Al and Sc outermost. In rev-vdW-DF2 it had the lowest surface energy of 9 endings of 5 low-index faces that aren't polar, each in its smallest cell, at chemical potentials midway between those of the film's equilibria with its two neighbouring solids. In rev-vdW-DF2's tests of this slab with Cl, CO and an adatom, a finer k-mesh than the energies' moved an energy of adsorption by up to 0.03 eV (2.3%), a wider cell (where the site was the same) by 0.04 eV (2.8%), and more held layers by 0.11 eV (7.6%), where the percentages are of those energies' mean size.", "method": "Plane-wave PAW DFT in our DFT code. rev-vdW-DF2 made the structures and vibrations, from starts that learned potentials proposed, and r²SCAN+rVV10, optB88-vdW and RPBE are single points on those structures. optB88-vdW is close kin to rev-vdW-DF2, so their agreement shows little. RPBE has no dispersion, so it binds large fragments too weakly, to the slab and to each other. A star marks what is adsorbed. Energies are electronic, with no zero-point energy unless they say so. PET-MAD ran with D3 dispersion. The slab is Al84Sc28, with its lowest 56 atoms held, in a cell of 2.03 nm² by 27.5 Å, with a dipole correction. Its k-mesh is 2×2 shifted for structures and 2×2 shifted for energies, which are extrapolated from a Gaussian smearing of 0.2 eV. Each energy had a search for lower electronic states. rev-vdW-DF2's also tested for a magnet, and the other methods have spin only where it found one. In a bond or a structure the slab's atoms are marked (s) and the layer's (l), and z is from the slab's highest atom under the layer alone. Atoms count as bonded within 1.22 times the sum of their covalent radii plus 0.1 Å, and hollows of different stacking aren't told apart. Wavenumbers are with the slab held still, so by the reduced mass the stretch of a bond to one of its atoms is too low, by up to about half where that atom is much the lighter. The layer is held still too, so the stretch of a heavy atom's bond to one of its light atoms can be several times too low. The layer's copies are spectators, and whatever the equation names is added to them. Every structure has that same count, which stay whole on the slab but are arranged anew, and its energy is taken against the layer alone, as its own search arranged it, which needn't be the lowest way. What is added can squeeze the spectators into the rest of a small cell, which can cost more than on a wide face at this coverage. Only a metal atom that is added, bare or in a complex, may bond to spectators, and not if one of its ligands is their like. Any other bond to one counts as another species, and so as another step. Whether such a layer would form, or last at a process's temperature, isn't tested here. Each reactant and product is at its lowest found, in a cell of its own with the whole layer. But Al(CH3CH(CH2)CH3)3* was sought by landing the free molecule, so a lower form may lie behind a barrier. A path may pass through such a form, and the values still count from the given one.", "the_layer_alone_in_rev-vdW-DF2": {"copies_by_their_bonds": {"C to 1 Al; O to 1 Al and 1 Sc (×2)": 2, "C to 1 Al; O to 1 Al and 1 Sc; O to 2 Al and 1 Sc": 1, "O to 1 Al and 1 Sc; O to 1 Sc": 1}}, "search": "The learned potential PET-MAD began 18 scans and 40 guesses with the bonds half made, tried tops in 64 further arrangements of the spectators, and refined the lowest. DFT tried 2 of its lowest paths, and a lower one may exist. Moves between sites, of the spectators too, are taken to be faster than the step.", "known_errors": ["Against 15 barriers of small molecules on Ru, Rh, Ir and NiAl, derived from measurements (three are those of functionals that match molecular beams, one of them RPBE), the mean absolute error was 0.41 eV (46% of the mean size) in rev-vdW-DF2, 0.50 (55%) in r²SCAN+rVV10, 0.35 (39%) in optB88-vdW and 0.16 (18%) in RPBE. On average rev-vdW-DF2 put the 7 from the gas 0.56 eV (77%) too low, the 5 splittings on the surface 0.29 eV (31%) too low and the 3 recombinations 0.28 eV (22%) too high. In rev-vdW-DF2, 29 differences between them of over 0.2 eV (0.87 on average) were 58% off, and 86% had the right sign. So rev-vdW-DF2 missed our pass mark (0.2 eV and 25%, with differences under 50% off and 85% right in sign). RPBE met it. Trends between faces are barely tested. No measured case had a halogen, a precursor or a large ligand, or was on Mo or a silicide.", "In all 26 whole reactions that were checked against tabulated enthalpies (of metal halides, carbonyls and RuO₄), all four methods put the way from the gaseous precursor to the film too far uphill, by a mean 1.6 to 1.9 eV a molecule (47% to 57% of the mean size). Their spread doesn't show this error, and how it's shared among the steps is unknown.", "That check is of clean faces. Among spectators only two values were checked, water's binding among O on Ru and CO's barrier to burning among O on Rh (with 0.44 of a layer, against the measured 0.5), and the mean absolute error was 0.18 eV (20% of the mean size) in rev-vdW-DF2, 0.33 (37%) in r²SCAN+rVV10, 0.18 (21%) in optB88-vdW and 0.27 (30%) in RPBE. These are too few for a pass.", "A lower arrangement may exist. A fragment that is no step's reactant has seldom had such a start.", "Of 161 random states and tops on covered faces, a search twice as long from another seed found one lower by over 0.1 eV for 29 (18%), by 1.12 eV at most, and only a higher one for 25. It found one for 1 of the 2 that had none.", "In 14 random cases with no spin in the narrower cells, VASP's r²SCAN+rVV10 gave the saddles' heights over their two ends within 0.008 eV of this program's on average (1.0% of their mean size), and 0.04 eV at worst."], "outcome": "The top is a saddle that was converged on DFT's forces, with a negative curvature along its mode. DFT relaxations from its two sides gave the structures before and after it. Those could stop at 0.05 eV/Å, so either may be a shelf and no true minimum.", "top_above_the_reactants_eV": {"covered": {"rev-vdW-DF2": 0.39, "r²SCAN+rVV10": 0.42, "optB88-vdW": 0.38}, "clean": {"rev-vdW-DF2": 0.26, "r²SCAN+rVV10": 0.24, "optB88-vdW": 0.3, "RPBE": 0.31}}, "top_above_the_free_molecule_eV": {"covered": {"rev-vdW-DF2": -0.56, "r²SCAN+rVV10": -0.51, "optB88-vdW": -0.91, "RPBE": 1.86, "range": "2.77 eV, 289% of their mean size (0.40 eV without RPBE)", "signs": "differ, but only by RPBE's"}, "clean": {"rev-vdW-DF2": -1.31, "r²SCAN+rVV10": -1.35, "optB88-vdW": -1.39, "RPBE": 0.68}}, "rise_of_the_top_from_the_clean_face_eV": {"rev-vdW-DF2": 0.75, "r²SCAN+rVV10": 0.84, "optB88-vdW": 0.48, "RPBE": 1.18, "range": "0.70 eV, 86% of their mean size (0.36 eV without RPBE)", "signs": "agree"}, "entrance": "PET-MAD pressed the molecule through the layer onto the slab and lifted it off in several ways, and DFT relaxed only the highest point of the lowest one or two, with the height of its centre held and springs that keep its bonds from stretching far, which can raise it. A point whose layer then moved by over 0.8 Å is passed over, so the easiest way in may be lower. It lay 6.3 Å from the slab, and at -0.13 eV against the free molecule in rev-vdW-DF2. So no clear barrier over the gas was seen, but the potential may hide one further in. The layer moved by up to 0.3 Å in that relaxation, so a point further in may lie higher.", "rates": {"about": "By transition-state theory, at kT/h over the highest in free energy of the top and the two sides, with no tunnelling, diffusion or count of equivalent paths. Where two fragments meet, a constant is per site, and is to be multiplied by both coverages. The adsorbate's atoms vibrate harmonically on a rigid slab, with imaginary modes and those under 50 cm⁻¹ raised to that, which understates the entropy of what is loosely bound. They leave out the layer's own vibrations and the entropy of its arrangements. The products apart have no energy here, so no rise to them is counted.", "°C": [200, 300, 400], "forward": {"rev-vdW-DF2_zero_point_change_to_the_top_eV": -0.02, "rev-vdW-DF2_prefactor_over_the_top_at_300_°C_per_s": "1.5e+13", "log10_rate_constant_per_s": {"rev-vdW-DF2": [9.2, 9.9, 10.4], "r²SCAN+rVV10": [8.9, 9.6, 10.2], "optB88-vdW": [9.3, 10.0, 10.5], "RPBE": [13.0, 13.1, 13.1], "range": [4.1, 3.5, 2.9], "range_without_RPBE": [0.4, 0.4, 0.3]}}, "from_the_gas": {"about": "Of an ideal gas that is trapped at every collision, and then either leaves or takes this step, on 15 sites a nm². It assumes a free way to where the path begins, which may be a ready hole in the layer, so the real chance may be orders of magnitude lower.", "collisions_per_site_and_s_at_10_Pa": [5700.0, 5200.0, 4800.0], "log10_chance_per_collision_if_the_way_in_is_free": {"rev-vdW-DF2": [-1.1, -2.0, -2.6], "r²SCAN+rVV10": [-1.6, -2.4, -2.9], "optB88-vdW": [0.0, 0.0, -0.3], "RPBE": [-29.8, -25.7, -22.7], "range": [29.8, 25.7, 22.4], "range_without_RPBE": [1.6, 2.4, 2.6]}}}, "in_rev-vdW-DF2": {"apart": {"Al(CH3CH(CH2)CH3)3*": "Al to 2 Al and 1 Sc"}, "along_the_path": {"before": {"eV_against_the_top_on_the_structures_mesh": -0.44, "parting_Al1–C2_Å": 2.02, "bonded": "Al to 1 Al and 1 Sc; C to 1 Sc; H to 1 Sc"}, "top": {"eV_against_the_top_on_the_structures_mesh": 0.0, "parting_Al1–C2_Å": 2.63, "bonded": "Al to 2 Al and 1 Sc; C to 1 Al"}, "after": {"eV_against_the_top_on_the_structures_mesh": -0.47, "parting_Al1–C2_Å": 4.27, "bonded": "Al to 2 Al and 1 Sc; C to 1 Al and 1 Sc; H to 1 Sc"}}, "at_the_top": {"bonds_to_the_slab_Å": {"Al1–Al(s)": [2.66, 2.8], "Al1–Sc(s)": [2.96], "C2–Al(s)": [2.16]}, "own_bonds_Å": {"C2–C5": 1.55, "C5–C7": 1.53, "C5–C11": 1.53, "Al1–C15": 2.0, "C15–C18": 1.55, "C18–C20": 1.53, "C18–C24": 1.53, "Al1–C28": 2.02, "C28–C31": 1.55, "C31–C33": 1.53, "C31–C37": 1.53}, "bader_charge_e": -0.86, "bader_charges_e": {"Al1": 1.46, "C2": -0.7, "C5": 0.08, "C7": 0.01, "C11": 0.02, "C15": -0.67, "C18": 0.08, "C20": 0.03, "C24": 0.02, "C28": -0.69, "C31": 0.09, "C33": 0.01, "C37": 0.02}, "work_function_eV": {"the_layer_alone": 3.3, "with_it": 3.14}, "wavenumbers_cm-1": "118i 45 46 53 58 61 73 76 80 87 94 106 119 125 152 163 185 226 242 243 256 260 277 300 308 330 347 360 368 382 405 415 425 502 517 570 604 613 633 796 803 812 892 896 898 923 924 937 938 940 944 989 999 1024 1049 1056 1064 1134 1137 1144 1147 1159 1164 1169 1184 1225 1285 1288 1295 1300 1307 1316 1332 1339 1342 1343 1359 1361 1363 1380 1389 1421 1424 1428 1431 1435 1436 1439 1443 1445 1446 1451 1454 2718 2743 2853 2862 2876 2900 2902 2904 2907 2916 2917 2921 2936 2946 2951 2963 2965 2975 2978 2981 2982 2984 2989 2990 2991 2996 3029", "to_the_nearest_spectators_Å": ["H10–H(l) 2.17", "H10–H(l) 2.40", "H9–H(l) 2.77"], "structure_Å": "Al1 0.00 0.00 2.01; C2 -1.48 -2.17 2.14; H3 -1.18 -3.19 1.79; H4 -0.62 -1.98 2.82; C5 -2.74 -2.31 3.03; H6 -3.64 -2.11 2.41; C7 -2.84 -3.75 3.55; H8 -2.97 -4.46 2.72; H9 -1.92 -4.02 4.09; H10 -3.69 -3.86 4.25; C11 -2.74 -1.33 4.21; H12 -3.62 -1.51 4.85; H13 -1.84 -1.47 4.83; H14 -2.78 -0.29 3.88; C15 1.42 -0.60 3.27; H16 1.89 -1.50 2.83; H17 2.20 0.18 3.15; C18 1.13 -0.85 4.77; H19 0.13 -0.45 5.04; C20 2.15 -0.12 5.65; H21 3.17 -0.48 5.43; H22 2.13 0.97 5.46; H23 1.95 -0.28 6.73; C24 1.13 -2.35 5.10; H25 2.13 -2.78 4.90; H26 0.41 -2.90 4.47; H27 0.88 -2.53 6.15; C28 -1.12 1.58 2.59; H29 -1.37 2.36 1.82; H30 -2.11 1.18 2.87; C31 -0.52 2.36 3.78; H32 -0.26 1.63 4.57; C33 0.74 3.13 3.41; H34 0.52 3.90 2.65; H35 1.52 2.47 2.98; H36 1.17 3.63 4.29; C37 -1.57 3.31 4.37; H38 -2.46 2.76 4.71; H39 -1.89 4.03 3.60; H40 -1.16 3.88 5.23; Sc(s) -1.05 1.51 -0.31; Al(s) -1.64 -1.32 0.16; Al(s) 1.05 -0.39 -0.41; H(l) -5.08 -5.42 3.67; H(l) -5.84 -2.91 3.77; H(l) -1.11 -6.59 3.46"}}, "notes": ["Al(CH3CH(CH2)CH3)3* is bound differently on the clean face (Al to 1 Al and 1 Sc; C to 1 Sc; H to 1 Sc), so the two faces' values are of unlike states.", "Where a top lies below the reactants or the products, the barrier is only the rise to the higher of those.", "In RPBE the reactant lies above the free molecule at this structure, so barriers and rates from that state mean little there."], "run_times": ["a search for a fragment's layers with the learned potential PET-MAD (252 atoms): 11,792 s on 16 vCPUs (AMD EPYC).", "anneals by molecular dynamics, and relaxations with a learned potential, and not DFT (168 atoms): 100 s on one shared H100.", "relaxations with a learned potential, and not DFT (168 atoms): 2 s on one shared H100.", "rev-vdW-DF2 relaxation of a slab in our DFT code, 5 runs (168 atoms): 286 to 651 s each on 16 vCPUs (AMD EPYC).", "rev-vdW-DF2 single point on a slab in our DFT code, with a search for lower electronic states, 3 runs (168 to 208 atoms): 50 to 242 s each on 16 vCPUs (AMD EPYC).", "a search for a fragment's poses with the learned potential PET-MAD (152 atoms): 2,147 s on 16 vCPUs (Intel Xeon).", "a search for a step's saddles with the learned potential PET-MAD, 2 runs (152 to 208 atoms): 3,283 to 3,576 s each on 16 vCPUs (AMD EPYC, Intel Xeon).", "a search for a fragment's poses among spectators with the learned potential PET-MAD (208 atoms): 3,943 s on 16 vCPUs (Intel Xeon).", "rev-vdW-DF2 search for a saddle and its ends in our DFT code, with the learned potential PET-MAD choosing the steps (208 atoms): 1,855 s on 16 vCPUs (AMD EPYC).", "r²SCAN+rVV10 single point on a slab in our DFT code, with a search for lower electronic states, 2 runs (168 to 208 atoms): 139 to 179 s each on 16 vCPUs (AMD EPYC).", "optB88-vdW single point on a slab in our DFT code, with a search for lower electronic states, 2 runs (168 to 208 atoms): 105 to 194 s each on 16 vCPUs (AMD EPYC, Intel Xeon).", "RPBE single point on a slab in our DFT code, with a search for lower electronic states, 2 runs (168 to 208 atoms): 49 to 54 s each on 16 vCPUs (AMD EPYC).", "rev-vdW-DF2 force constants of an adsorbate by finite differences in our DFT code, 7 runs (208 atoms): 1,114 to 2,343 s each on 16 vCPUs (AMD EPYC, Intel Xeon)."]}